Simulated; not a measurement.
{"material": "amorphous Ge₁₆Sb₁₀As₆S₆₈", "nominal_atomic_percent": {"As": 6.0, "Ge": 16.0, "S": 68.0, "Sb": 10.0}, "how_its_cells_were_made": "A learned potential (a NEP) cooled 6 melts of about 100 atoms (starting temperature 1200 K) at 0.7 K/ps, under 0.3 GPa, and another, PET-MAD, annealed them. VASP, in r²SCAN+rVV10 without spin, then relaxed each glass's atoms and volume at 0 K. The melts were cooled under a load, which was chosen to bring six trial glasses near their measured densities. So fast a quench leaves more disorder than a real glass has, and the composition may really crystallise or unmix.", "cell": "Number 2 of 6. One cell's values scatter about the glass's.", "atoms_in_the_cell": {"As": 6, "Ge": 16, "S": 68, "Sb": 10}, "structure": {"method": "A learned potential's quench, last relaxed in r²SCAN+rVV10 by our DFT code.", "cubic_cell_side_angstrom": 14.047, "positions_angstrom": {"As": [[4.6, 2.26, 7.99], [1.95, 12.22, 10.46], [6.58, 7.7, 12.28], [7.37, 4.96, 0.5], [13.7, 2.82, 0.08], [11.06, 6.54, 8.5]], "Ge": [[1.78, 2.57, 2.59], [2.29, 7.88, 8.95], [11.48, 7.75, 3.99], [8.33, 5.48, 7.69], [13.67, 9.97, 9.35], [0.84, 8.43, 2.82], [9.69, 13.47, 13.01], [11.87, 8.48, 11.22], [2.38, 4.99, 8.68], [10.57, 13.32, 4.34], [8.03, 11.81, 9.3], [1.96, 3.06, 6.0], [11.52, 11.13, 13.46], [12.62, 10.5, 4.28], [4.41, 12.49, 0.25], [9.34, 5.52, 4.36]], "S": [[9.72, 11.88, 0.56], [6.56, 10.03, 5.3], [7.7, 5.74, 12.49], [7.35, 1.72, 1.5], [13.11, 4.41, 12.63], [11.12, 12.41, 11.64], [8.21, 10.35, 11.02], [4.37, 0.22, 10.52], [10.84, 0.48, 2.52], [2.93, 13.77, 9.16], [2.74, 7.52, 3.71], [9.38, 7.39, 3.17], [4.52, 6.87, 13.04], [9.05, 10.87, 7.53], [0.01, 9.07, 11.37], [4.9, 5.68, 0.56], [0.79, 10.35, 3.95], [8.9, 13.85, 9.4], [4.13, 3.59, 6.19], [2.66, 11.85, 1.47], [11.03, 8.97, 13.2], [6.61, 4.89, 8.99], [1.06, 8.49, 0.62], [11.64, 9.67, 2.52], [12.03, 1.53, 8.48], [1.19, 4.04, 4.15], [13.48, 6.83, 3.37], [3.66, 3.48, 9.67], [0.71, 4.03, 7.57], [13.29, 11.87, 0.53], [3.63, 9.23, 10.07], [9.87, 0.56, 6.02], [9.4, 3.69, 3.0], [10.43, 1.47, 13.54], [10.17, 4.42, 8.34], [9.02, 7.53, 8.11], [6.29, 11.99, 1.33], [1.74, 3.68, 0.68], [1.56, 6.25, 10.31], [7.25, 8.91, 14.04], [4.73, 13.21, 5.2], [7.53, 5.19, 5.62], [9.13, 11.69, 3.99], [4.72, 11.26, 12.43], [12.36, 3.78, 1.62], [4.24, 8.33, 2.52], [11.16, 6.44, 10.82], [10.28, 2.29, 11.64], [4.45, 0.64, 13.97], [5.88, 12.01, 8.75], [3.36, 10.26, 6.89], [3.65, 1.56, 3.17], [7.42, 2.91, 3.09], [0.06, 12.15, 9.17], [7.57, 13.6, 12.4], [3.35, 6.6, 7.46], [6.73, 2.88, 8.54], [0.52, 8.69, 7.81], [1.48, 0.93, 6.24], [11.3, 5.67, 5.27], [7.14, 2.92, 13.77], [0.26, 0.92, 2.49], [11.79, 9.09, 5.78], [13.78, 3.53, 10.89], [1.23, 13.63, 12.16], [12.58, 12.6, 5.03], [11.44, 9.72, 9.4], [5.55, 6.86, 2.29]], "Sb": [[4.33, 10.84, 4.71], [2.93, 1.36, 12.2], [7.66, 12.17, 5.91], [2.47, 13.79, 4.3], [12.4, 2.17, 3.48], [12.46, 1.38, 10.87], [1.3, 10.76, 13.75], [5.32, 9.65, 8.17], [7.07, 11.24, 13.09], [10.91, 13.43, 7.97]]}}, "density": {"method": "The volume that VASP's r²SCAN+rVV10 gave after the learned potential's quench.", "known_error": "It was about 4% under the measured density in 32 chalcogenide glasses and films.", "g_per_cm3": 3.0}, "thermal_conductivity": {"method": "Calculated by the harmonic theory of Allen and Feldman, in r²SCAN+rVV10 without spin, by our plane-wave PAW DFT code. That relaxed the cell's atoms again at its volume, to 0.003 eV/Å, and found its force constants by perturbation theory, at 300 eV and Γ. They were interpolated to 4×4×4 wavevectors, with the long-ranged forces of the Born charges. A mode's diffusivity sums its couplings to the others by the heat flux, and we gave that sum's delta function a Gaussian's standard deviation of 0.58 meV, which is four spacings of the lower half of the modes. The modes have Bose–Einstein statistics, and the structure is frozen at every temperature. Anharmonicity, the long free paths of sound waves, any electrons' heat and a film's interfaces are left out.", "known_error": "It usually reads low, and it failed its check on changes. For about 35 chalcogenide glasses and films at room temperature, it gave a median of about 0.75 of the measured value, and 0.6 to 1.15 for eight in ten. Most bulk selenides read about 0.7, as did Ge₂Sb₂Te₅, the best-measured film, while one laboratory's films and two Te-rich glasses mostly read high. It followed the changes among bulk Ge–Ga–Se glasses, but among like tellurides it did worse than assuming none. Other temperatures are unchecked, and many such glasses soften or crystallise below 600 K.", "at_300_k_w_per_m_k": 0.176, "along_x_y_and_z_at_300_k_w_per_m_k": [0.19, 0.162, 0.175], "by_temperature_w_per_m_k": {"100 K": 0.145, "150 K": 0.16, "200 K": 0.168, "250 K": 0.173, "300 K": 0.176, "400 K": 0.179, "500 K": 0.18, "600 K": 0.181}}, "dielectric_response": {"method": "Perturbation theory in r²SCAN+rVV10 by our DFT code, on one shifted k-point, with the ions' part from the harmonic modes at Γ. One soft mode can dominate that part in a cell.", "known_error": "These weren't checked against measurements, and defect levels in a quenched cell's gap can inflate them. In 99 chalcogenide cells the electronic constant was a median 6% above that of a method in VASP, and the static one 9%.", "electronic_dielectric_constant": 5.36, "static_dielectric_constant": 8.34, "mean_born_charges_e": {"As": 1.86, "Ge": 2.63, "S": -1.19, "Sb": 2.74}}, "run_times": ["r²SCAN+rVV10 relaxation, perturbation theory with a field and Allen–Feldman sums in our DFT code (100 atoms): 611 s on 16 vCPUs (AMD EPYC)."]}